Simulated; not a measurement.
{"formula": "Ca2MgSi2O7", "space_group": "P-42_1m", "property": "the elastic constants, and the bulk, shear and Young's moduli", "method": {"name": "small strains, starting from the crystal as relaxed in MS2", "program": "VASP 6.6.1", "run_in": "MS2", "as_run": ["VASP strained the relaxed crystal, in MS2."], "in_general": "The cell is strained slightly along each independent direction, its atoms are relaxed, and the elastic constants are read from the stresses, in the ground state's own method and magnetic order. The moduli are Hill's means for a dense polycrystal at 0 K. They say how a perfect crystal gives at first, and nothing of when it yields or breaks. Our DFT code, VASP or ABINIT gives the forces and stresses, and our own scripts fit the constants to them. Outside our DFT code they also relax the atoms, and they correct VASP's stress for its cutoff."}, "notes": ["VASP strained the relaxed crystal, in MS2."], "structure": {"cell": {"a": 7.819, "c": 4.988}, "sites": [["Ca", "4e", 0.1683, 0.6683, 0.4953], ["Mg", "2a", 0, 0, 0], ["Si", "4e", 0.3592, 0.8592, 0.0684], ["O", "2c", 0, 0.5, 0.8127], ["O", "4e", 0.3586, 0.8586, 0.7474], ["O", "8f", 0.0818, 0.1847, 0.7811]], "relaxed_in": "MS2", "starting_structure": "a calculated one from the Materials Project"}, "values": {"bulk_modulus_in_GPa": 96, "shear_modulus_in_GPa": 39, "Young's_modulus_in_GPa": 103}, "notes_on_the_results": {"notes": ["Elastic constants in GPa (atoms relaxed under strains of about 1%, x along a and y in the plane of a and b): C₁₁ = 156, C₁₂ = 87.5, C₁₃ = 53.8, C₃₃ = 160, C₄₄ = 27.1, C₆₆ = 62.1.", "A polycrystal, by Hill's mean: bulk modulus 95.5 GPa, shear modulus 39.2 GPa, Young's modulus 103 GPa, Poisson's ratio 0.32."]}, "run_times": {"this_calculation": ["The learned potential PET-OMat, finite-difference Hessian to precondition DFT's relaxation, 5 runs (24 atoms): 15 to 21 s each on 4 vCPUs (AMD EPYC), summing to 91 s.", "VASP, MS2 relaxation in a fixed cell for the elastic constants, 5 runs (24 atoms, 72 k-points): from 4.4 min (2 steps) to 16 min (5 steps) on 16 vCPUs, summing to 47 min.", "Together these used 13 vCPU-hours."]}}